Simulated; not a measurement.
{"formula": "C8H9NO", "space_group": "P-1", "property": "refractive index and optical absorption", "method": {"name": "r²SCAN+rVV10 by independent particles, moved to HSE06's gap, without excitons, local fields, phonons or spin–orbit coupling", "program": "dft", "known_error": "In our tests on three crystals of molecules or rare-gas atoms the refractive index was 6 to 9% too high, partly because their relaxed cells are denser than the measured ones."}, "notes": ["Local fields, which are strong in a molecule or a molecular ion, would lower the index most along its bonds, and can halve the birefringence, though they hardly changed a carbonate's.", "The onsets rest on HSE06's gap, which is too narrow in such crystals, and leave out excitons, which lower a real edge and so take back much of that error, or reverse it. In our two tests, that gap lay 0.3 and 0.4 eV above the measured edge of absorption.", "Coordinates of k are in the reciprocal axes of the conventional cell.", "The remaining notes are on the crystal's structure and ground state.", "In a crystal of molecules, the gap in r²SCAN+rVV10 was typically 35 to 45% narrower than by G₀W₀ in our tests."], "structure": {"cell": {"a": 6.615, "b": 6.785, "c": 7.647, "alpha": 94.41, "beta": 103.36, "gamma": 92.77}, "sites": [["C", "2i", 0.017, 0.4925, 0.2832], ["C", "2i", 0.0471, 0.6625, 0.1999], ["C", "2i", 0.175, 0.3624, 0.3214], ["C", "2i", 0.2341, 0.7069, 0.1524], ["C", "2i", 0.271, 0.8915, 0.0654], ["C", "2i", 0.2938, 0.1044, 0.5163], ["C", "2i", 0.3613, 0.4012, 0.2697], ["C", "2i", 0.3887, 0.5725, 0.1875], ["H", "2i", -0.0092, 0.1472, 0.4103], ["H", "2i", 0.0765, 0.2362, 0.827], ["H", "2i", 0.1278, 0.5391, 0.6771], ["H", "2i", 0.1586, 0.9996, 0.0814], ["H", "2i", 0.2597, 0.86, 0.9207], ["H", "2i", 0.4267, 0.9606, 0.1253], ["H", "2i", 0.4514, 0.1683, 0.5251], ["H", "2i", 0.4833, 0.2984, 0.2928], ["H", "2i", 0.4657, 0.3974, 0.8514], ["O", "2i", 0.2635, 0.9594, 0.5983], ["N", "2i", 0.1419, 0.1959, 0.4127]], "relaxed_in": "r²SCAN+rVV10", "starting_structure": "a measured one from the Crystallography Open Database"}, "values": {"refractive_index_at_long_wavelengths": 1.77, "electronic_permittivity": 3.15, "refractive_index_at_589_nm": 1.83, "refractive_index_at_589_nm_by_polarisation": {"at 39° from c": 1.52, "at 5° from a": 1.83, "at 31° from b": 2.08}, "birefringence_at_long_wavelengths": 0.494, "birefringence_at_589_nm": 0.568, "abbe_number": 20, "onset_of_direct_absorption_at_1_per_μm_eV": 4.43, "onset_above_band_gap_eV": 0.04, "onset_of_direct_absorption_at_10_per_μm_eV": 4.48, "direct_absorption_at_589_nm_per_μm": 0, "efficiency_of_an_ideal_solar_cell_0.5_μm_thick_by_direct_absorption_percent": 0.0}, "ground_state": {"method": "r²SCAN+rVV10", "program": "dft", "energy_above_hull_meV_per_atom": 142, "magnetic_order": "none"}, "notes_on_the_results": {"notes": ["Every transition is moved up by 0.81 eV, which makes the least direct gap 4.43 eV, as in HSE06. The band gap in HSE06 is 4.39 eV, and without phonons nothing is absorbed between the two.", "The transition across r²SCAN+rVV10's least direct gap, at the zone-boundary point k = (0.5, 0, 0), is allowed: its Kane energy 2|p|²/m is 1.66 eV, as a mean over polarisations.", "Some polarisation reaches 1 per μm at 4.43 eV, and at 4.82 eV all of them do, a spread of 0.38 eV. The first polarisation lies at 34° from b and the last at 45° from c, 89° apart.", "Up to 11 eV, the mean ε₂, smoothed by 0.1 eV, has peaks of 6.1 at 4.9 eV, 3.5 at 6.0 eV, 1.5 at 7.3 eV and 0.87 at 8.5 eV.", "The remaining notes are on the crystal's structure and ground state.", "Its volume ends 6% smaller than in the measured structure from which it began. The calculation leaves out thermal and zero-point expansion."]}, "run_times": {"this_property": ["HSE06 single point with band energies (38 atoms, 18 k-points, bands at 7 k-points): 10 s on 16 vCPUs (AMD EPYC).", "r²SCAN+rVV10 single point with independent-particle optics (38 atoms, 60 k-points, 138 bands, k·p interpolation between the k-points): 36 s on 16 vCPUs (Intel Xeon).", "r²SCAN+rVV10 single point with independent-particle optics (38 atoms, 60 k-points, 1 k-point for the optics, 56 empty bands): 14 s on 16 vCPUs (AMD EPYC).", "Together these used 16 vCPU-minutes."]}}